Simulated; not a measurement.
{"formula": "CaAl4O7", "space_group": "C2/c", "property": "relaxed structure and ground state", "method": {"name": "r²SCAN+rVV10", "program": "dft", "in_general": "The crystal is relaxed with density functional theory in a plane-wave PAW code, using r²SCAN+rVV10, with spin. That is r²SCAN, a meta-GGA functional, with the nonlocal rVV10 term for dispersion forces. DFT starts from a learned potential's guess (PET-MAD or PET-OMat) where that lies near the starting structure, and from the starting structure too where the guess goes far. A few collinear magnetic orders are tried wherever a moment survives, and the relaxation keeps the starting symmetry unless such an order lowers it. All this is at 0 K, for perfectly ordered crystals, without zero-point energy, spin–orbit coupling or a Hubbard U."}, "structure": {"cell": {"a": 12.818, "b": 8.855, "c": 5.438, "beta": 106.47}, "sites": [["Ca", "4e", 0, 0.194, 0.25], ["Al", "8f", 0.1204, 0.4407, 0.7438], ["Al", "8f", 0.163, 0.0863, 0.8036], ["O", "4e", 0, 0.4675, 0.25], ["O", "8f", 0.1151, 0.0538, 0.0693], ["O", "8f", 0.1185, 0.255, 0.6473], ["O", "8f", 0.1928, 0.4425, 0.0808]], "relaxed_in": "r²SCAN+rVV10", "starting_structure": "a measured one from the Crystallography Open Database", "before_relaxation": {"space_group": "C2/c", "cell": {"a": 12.886, "b": 8.883, "c": 5.442, "beta": 106.9}, "sites": [["Ca", "4e", 0, 0.1894, 0.25], ["Al", "8f", 0.1212, 0.4414, 0.7419], ["Al", "8f", 0.163, 0.0854, 0.8076], ["O", "4e", 0, 0.4714, 0.25], ["O", "8f", 0.1155, 0.0514, 0.0653], ["O", "8f", 0.1183, 0.2535, 0.6483], ["O", "8f", 0.1952, 0.443, 0.0829]]}}, "values": {"volume_Å3_per_atom": 12.33, "density_g_per_cm3": 2.92, "formation_energy_eV_per_atom": -3.348, "cohesive_energy_eV_per_atom": 6.44, "band_gap_eV": 4.72, "least_direct_gap_eV": 4.72, "magnetic_order": "none"}, "measured": ["Measured at 295 K: a = 12.886 Å, b = 8.883 Å, c = 5.442 Å and β = 106.90° (Personal communication to COD, 2012; COD 3500014). The relaxed volume is 0.7% smaller. In the measured cell, the relaxed fractional coordinates put every atom within 0.05 Å of its measured place."], "notes_on_the_results": {"notes": ["Relaxed CaAl₄O₇: space group C2/c, 24 atoms in the primitive cell, 12.33 Å³ per atom, 2.92 g/cm³", "Neighbours: Ca has 7 O (5 at 2.33 to 2.42 and 2 at 2.92 Å). Al1 and Al2 have 4 O at 1.72 to 1.80 Å [AlO₄ tetrahedron, angles 100 to 121°]. O1 and O3 have 2 Al at 1.72 to 1.75 Å (125 to 134° apart) and 1 Ca at 2.33 to 2.42 Å. O2 has 2 Al at 1.75 and 1.76 Å (126° apart) and 2 Ca at 2.35 and 2.92 Å. O4 has 3 Al (1 at 1.78, 1 at 1.79 and 1 at 1.80 Å). The shortest Al–Al distance is 2.92 Å and Ca–Al 3.20 Å.", "Formation energy: −3.348 eV per atom, from fcc Ca (space group Fm-3m), fcc Al (space group Fm-3m) and O₂ molecules.", "Cohesive energy: 6.44 eV per atom, from free atoms. The elements' own are Ca 2.21, Al 3.74, O 2.85.", "Magnetism: no moments survive from a start with parallel spins.", "Band gap (r²SCAN+rVV10): 4.72 eV, direct, at Γ."]}, "run_times": {"this_calculation": ["r²SCAN+rVV10 single point, 2 runs (24 atoms): 6 s (135 k-points) and 9 s (36 k-points, spin-polarised) on 16 vCPUs (AMD EPYC).", "r²SCAN+rVV10 relaxation (24 atoms, 36 k-points, 6 steps): 7 s on 16 vCPUs (AMD EPYC).", "r²SCAN+rVV10 single point with band energies (24 atoms, 36 k-points, bands at 78 k-points): 7 s on 16 vCPUs (AMD EPYC).", "r²SCAN+rVV10 single point with band energies (24 atoms, 36 k-points, bands at 5 k-points): 8 s on 4 vCPUs (AMD EPYC).", "Together these used 8.3 vCPU-minutes."]}}